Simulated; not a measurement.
{"material": "amorphous SiO₂/largely crystalline HfO₂ with an oxide layer of 50% Ge and 50% Nb", "family": "dipole layers between amorphous silica and largely crystalline hafnia", "design": {"dopant": "Nb", "codopant": "Ge", "share": 50}, "added_cations_1e14_per_cm2": {"Ge": 3.63, "Nb": 3.63}, "method": "Learned potentials made this structure. NEP89 quenched the two films, and PET-MAD relaxed them, and then, with every mass set to 25 u, melted the middle of the stack at 5000 K, held it at 3200 K for 4.5 ps, cooled it to 1400 K in 9 ps and then to 100 K, and relaxed it. r²SCAN at 500 eV (PAW, Γ point, dipole correction) then relaxed it for up to 12 steps, towards 0.12 eV/Å. Atoms tagged 0 stayed where the potentials put them, and those tagged 2 moved as one body. The undoped stacks' and crystalline oxides' values were calculated beforehand in the DFT code, with the same PAW files. A threshold shift is the vacuum step of a blank, which is the same stack with a layer of HfO₂, less this stack's.", "check_against_measurements": "This method missed its check: for six elements, differences between mean shifts were 0.32 V off, where 0.25 was allowed and predicting no change gives 0.44. That supports a large change's direction, and not its size. The other quantities are unchecked. No measured shift was compared for Ge. No measured shift was compared for Nb.", "limits": "There is no silicon channel, gate metal or fixed charge, and the layer was put at the interface by hand. The potentials have no explicit long-range electrostatics. PET-MAD's energies favour large dipoles more than r²SCAN's do, so it probably exaggerates differences between layers. The slab's free faces can set its gap. The melt's height is fixed by an assumed volume for each oxide, which the added thickness mostly repeats.", "note": "This is one small glass. Its step scatters from glass to glass by 0.6 to 1.2 V, depending on the layer, so only the mean of many is a prediction. A state's shares are as the DFT code divides it among the atoms, and another division would give other shares.", "zero_of_the_shifts": "The blank only adds HfO₂ to HfO₂, which should shift nothing, yet its vacuum step lies 0.26 ± 0.05 V from that of the stack with no layer, for an unknown cause. So the zero of these shifts is unsure by about that much, and those from the blank were mostly more negative than the measured ones. This layer's mean shift is negative from the blank and positive from the stack with no layer, so the calculation doesn't show which way it moves a threshold.", "threshold_shift_of_all_cells_V": {"mean": -0.135, "standard_error": 0.064, "cells": 125, "mean_from_the_stack_with_no_layer": 0.124}, "r2SCAN": {"vacuum_step_hafnia_less_silica_eV": 1.455, "slab_gap_eV": 1.543, "highest_filled_state_shares": {"Si": 0.0, "O": 0.95, "Hf": 0.04, "Ge": 0.0, "Nb": 0.0}, "lowest_empty_state_shares": {"Si": 0.48, "O": 0.52, "Hf": 0.0, "Ge": 0.0, "Nb": 0.0}, "threshold_shift_V": -3.056, "largest_force_left_eV_per_angstrom": 0.069, "dopants": {"Ge": {"effective_coordination_number": 4.31, "oxygen_bond_angstrom": 1.792, "share_of_its_oxygens_on_Si": 0.06, "share_of_its_oxygens_on_Hf": 0.71}, "Nb": {"effective_coordination_number": 5.34, "oxygen_bond_angstrom": 1.947, "share_of_its_oxygens_on_Si": 0.14, "share_of_its_oxygens_on_Hf": 0.71}}, "Si_O_Si_bridges": 45, "oxygens_on_one_Si": 5, "O_O_bonds": 0}, "structure_from_the_learned_potentials": {"cell_angstrom": [10.5, 10.5, 29.0], "elements": "Si Si Si Si O Si O O O O O O O O Si O Si O O O O Si Si O Si O Si Si O Si O Si O O Si O O Si Si O Si O O O Si O Si O O O O O O O O Si O O O Si O O O O O O Si O O O Si O O O O Hf Hf Hf O O Hf O Hf O Hf O O Hf O O Hf Hf O O Hf Hf O O Hf Hf O O O O Hf O O Hf O Hf O O Hf O O O O O O O Hf O O O O Hf Hf O O O O O Hf Hf O O O O O O O O Hf Hf O O O O O O O Ge Nb Ge O O O Nb O O Nb Nb Ge O O Ge O O O O", "tags": "10110101010010101001100110010000001010010001110011011111001011010101111012222222211112211112212111111122111221212121221211121121221112221212222211111111111111111111111111", "positions_angstrom": [[5.204, 9.894, 11.942], [0.029, 0.477, 6.066], [3.084, 1.243, 12.504], [1.349, 1.106, 9.769], [0.359, 4.674, 5.427], [9.26, 2.531, 10.804], [9.82, 3.483, 7.449], [8.704, 1.185, 11.51], [0.684, 6.24, 7.637], [6.798, 9.873, 11.726], [0.181, 1.954, 5.415], [3.672, 9.9, 7.718], [0.136, 7.391, 9.818], [10.15, 7.222, 5.438], [4.132, 4.258, 9.117], [7.643, 7.976, 5.516], [10.343, 6.053, 8.97], [6.54, 6.491, 7.314], [8.519, 3.264, 5.146], [4.55, 9.802, 10.435], [1.224, 8.328, 11.926], [5.299, 6.483, 8.326], [2.772, 0.63, 7.117], [2.311, 0.382, 13.624], [8.314, 10.118, 11.253], [7.267, 3.893, 7.368], [9.726, 9.904, 8.587], [1.777, 4.837, 10.788], [4.418, 3.445, 7.818], [9.18, 8.419, 5.943], [9.658, 9.838, 5.267], [4.358, 3.107, 6.247], [4.987, 6.878, 5.235], [2.139, 1.494, 8.345], [10.166, 4.82, 12.667], [1.559, 10.446, 6.275], [4.697, 8.817, 13.058], [0.732, 6.16, 6.007], [6.57, 6.749, 5.726], [5.136, 7.946, 8.914], [3.713, 6.039, 5.898], [9.44, 8.628, 7.562], [3.912, 6.239, 7.502], [2.998, 3.885, 10.121], [3.99, 9.084, 9.128], [2.435, 6.302, 10.725], [8.556, 4.02, 8.323], [9.779, 0.637, 7.511], [3.265, 2.779, 12.999], [9.899, 6.404, 12.343], [2.232, 6.563, 5.505], [0.225, 2.195, 10.168], [5.27, 5.304, 9.478], [9.21, 9.04, 12.05], [8.306, 3.052, 9.581], [10.285, 7.99, 12.656], [7.074, 5.351, 5.075], [8.817, 5.601, 8.646], [0.549, 4.808, 9.739], [9.993, 3.36, 5.838], [1.211, 4.448, 12.216], [4.656, 0.831, 12.398], [3.708, 4.437, 5.55], [0.581, 10.176, 9.475], [3.584, 1.677, 6.158], [9.255, 3.788, 11.809], [7.146, 3.866, 5.744], [2.372, 1.066, 11.02], [2.553, 8.469, 9.486], [8.495, 9.897, 9.635], [1.601, 7.702, 10.508], [5.812, 2.971, 5.514], [2.566, 4.928, 19.837], [0.766, 6.716, 23.872], [7.77, 6.716, 23.865], [4.27, 0.097, 22.394], [6.019, 2.761, 23.495], [7.769, 0.099, 22.396], [6.019, 4.232, 22.102], [9.521, 6.76, 21.909], [9.518, 2.761, 23.501], [7.801, 0.882, 15.763], [4.406, 9.739, 18.515], [7.765, 3.017, 20.302], [0.99, 9.503, 18.655], [6.02, 6.76, 21.909], [9.52, 4.232, 22.11], [2.085, 0.391, 15.6], [4.535, 8.228, 20.039], [4.174, 4.658, 16.539], [7.306, 7.759, 16.752], [7.77, 5.347, 22.392], [7.765, 3.909, 23.922], [9.84, 0.24, 18.123], [0.769, 5.349, 22.397], [6.676, 2.183, 16.659], [5.9, 3.53, 18.299], [4.737, 5.781, 19.794], [0.94, 4.427, 18.614], [2.464, 1.767, 19.732], [4.251, 2.892, 20.017], [2.598, 3.145, 18.175], [2.516, 1.512, 21.912], [2.518, 9.485, 22.111], [9.264, 1.54, 19.735], [0.818, 0.358, 20.238], [0.524, 2.805, 19.685], [0.767, 0.099, 22.397], [6.021, 1.509, 21.912], [6.391, 7.216, 19.764], [2.515, 6.763, 21.914], [7.87, 3.932, 16.321], [4.269, 5.348, 22.393], [2.762, 8.492, 18.387], [4.271, 6.714, 23.867], [0.427, 3.634, 16.712], [9.518, 9.483, 22.106], [4.27, 3.906, 23.92], [2.504, 0.464, 18.134], [6.02, 9.481, 22.105], [6.091, 1.86, 19.83], [5.645, 0.949, 17.998], [8.888, 6.562, 15.986], [0.768, 1.466, 23.872], [6.84, 6.199, 17.973], [7.747, 4.394, 18.725], [2.519, 2.761, 23.497], [9.518, 5.074, 18.107], [7.768, 9.158, 23.922], [0.766, 9.159, 23.923], [0.918, 8.198, 20.271], [10.48, 8.191, 14.218], [2.857, 7.025, 19.788], [2.518, 8.011, 23.499], [4.27, 9.156, 23.921], [0.769, 3.909, 23.925], [6.112, 7.971, 15.262], [7.769, 1.466, 23.871], [7.658, 0.411, 20.275], [4.268, 1.464, 23.866], [2.519, 4.234, 22.108], [9.518, 1.512, 21.915], [6.019, 8.009, 23.495], [9.518, 8.01, 23.495], [2.746, 2.261, 15.728], [8.339, 7.994, 19.767], [8.217, 2.267, 18.11], [0.988, 6.138, 15.909], [0.346, 5.729, 20.162], [2.953, 5.039, 14.44], [2.622, 5.932, 17.819], [9.291, 0.29, 16.415], [9.563, 4.641, 16.057], [2.875, 5.939, 15.991], [5.533, 2.777, 15.094], [7.601, 5.579, 20.328], [8.865, 9.049, 16.286], [0.022, 7.754, 16.11], [6.142, 8.683, 18.126], [10.401, 7.715, 18.092], [3.792, 3.372, 14.769], [4.041, 4.355, 18.57], [4.558, 8.629, 14.846], [0.133, 0.897, 15.525], [4.032, 9.986, 15.84], [9.889, 7.233, 20.015], [4.257, 0.376, 20.198], [9.892, 4.485, 14.185], [1.152, 9.239, 16.482], [3.337, 7.497, 15.354]]}, "structure_after_r2SCAN": {"cell_angstrom": [10.5, 10.5, 29.0], "elements": "Si Si Si Si O Si O O O O O O O O Si O Si O O O O Si Si O Si O Si Si O Si O Si O O Si O O Si Si O Si O O O Si O Si O O O O O O O O Si O O O Si O O O O O O Si O O O Si O O O O Hf Hf Hf O O Hf O Hf O Hf O O Hf O O Hf Hf O O Hf Hf O O Hf Hf O O O O Hf O O Hf O Hf O O Hf O O O O O O O Hf O O O O Hf Hf O O O O O Hf Hf O O O O O O O O Hf Hf O O O O O O O Ge Nb Ge O O O Nb O O Nb Nb Ge O O Ge O O O O", "tags": "10110101010010101001100110010000001010010001110011011111001011010101111012222222211112211112212111111122111221212121221211121121221112221212222211111111111111111111111111", "positions_angstrom": [[5.17, 10.078, 11.88], [0.029, 0.477, 6.066], [3.133, 1.48, 12.47], [1.337, 1.139, 9.778], [0.359, 4.674, 5.427], [9.243, 2.569, 10.799], [9.82, 3.483, 7.449], [8.693, 1.223, 11.496], [0.684, 6.24, 7.637], [6.76, 9.956, 11.656], [0.181, 1.954, 5.415], [3.672, 9.9, 7.718], [0.144, 7.424, 9.774], [10.15, 7.222, 5.438], [4.154, 4.23, 9.14], [7.643, 7.976, 5.516], [10.344, 6.062, 8.976], [6.54, 6.491, 7.314], [8.519, 3.264, 5.146], [4.536, 9.899, 10.37], [1.218, 8.43, 11.864], [5.299, 6.483, 8.326], [2.772, 0.63, 7.117], [2.425, 0.648, 13.637], [8.279, 10.17, 11.209], [7.267, 3.893, 7.368], [9.726, 9.904, 8.587], [1.767, 4.854, 10.806], [4.418, 3.445, 7.818], [9.18, 8.419, 5.943], [9.658, 9.838, 5.267], [4.358, 3.107, 6.247], [4.987, 6.878, 5.235], [2.139, 1.494, 8.345], [10.13, 4.901, 12.628], [1.559, 10.446, 6.275], [4.593, 9.085, 13.012], [0.732, 6.16, 6.007], [6.57, 6.749, 5.726], [5.139, 7.948, 8.914], [3.713, 6.039, 5.898], [9.44, 8.628, 7.562], [3.912, 6.239, 7.502], [2.976, 3.914, 10.1], [3.994, 9.094, 9.123], [2.411, 6.324, 10.749], [8.556, 4.02, 8.323], [9.779, 0.637, 7.511], [3.314, 3.043, 12.852], [9.939, 6.489, 12.264], [2.232, 6.563, 5.505], [0.185, 2.218, 10.12], [5.284, 5.295, 9.46], [9.166, 9.051, 11.928], [8.277, 3.054, 9.565], [10.282, 8.08, 12.599], [7.074, 5.351, 5.075], [8.817, 5.601, 8.646], [0.557, 4.826, 9.73], [9.993, 3.36, 5.838], [1.16, 4.449, 12.203], [4.7, 1.071, 12.227], [3.708, 4.437, 5.55], [0.58, 10.194, 9.469], [3.584, 1.677, 6.158], [9.23, 3.861, 11.75], [7.146, 3.866, 5.744], [2.358, 1.174, 11.014], [2.569, 8.455, 9.459], [8.463, 9.961, 9.583], [1.601, 7.726, 10.495], [5.812, 2.971, 5.514], [2.537, 5.372, 19.719], [0.731, 7.176, 23.74], [7.735, 7.175, 23.733], [4.234, 0.556, 22.262], [5.984, 3.221, 23.363], [7.734, 0.558, 22.264], [5.984, 4.692, 21.97], [9.486, 7.22, 21.777], [9.483, 3.22, 23.37], [7.795, 1.328, 15.623], [4.37, 10.159, 18.351], [7.74, 3.475, 20.194], [0.925, 9.926, 18.544], [5.985, 7.219, 21.777], [9.484, 4.692, 21.979], [2.072, 0.761, 15.626], [4.501, 8.676, 19.892], [4.121, 5.05, 16.367], [7.244, 8.155, 16.634], [7.734, 5.806, 22.26], [7.73, 4.368, 23.79], [9.797, 0.681, 17.969], [0.734, 5.808, 22.266], [6.639, 2.602, 16.54], [5.862, 3.97, 18.162], [4.695, 6.231, 19.648], [0.898, 4.855, 18.53], [2.45, 2.187, 19.597], [4.222, 3.344, 19.878], [2.565, 3.581, 18.06], [2.48, 1.972, 21.78], [2.483, 9.944, 21.979], [9.236, 1.989, 19.61], [0.801, 0.803, 20.089], [0.499, 3.247, 19.591], [0.732, 0.558, 22.266], [5.986, 1.969, 21.78], [6.353, 7.673, 19.651], [2.48, 7.223, 21.782], [7.8, 4.356, 16.237], [4.234, 5.807, 22.261], [2.693, 8.937, 18.29], [4.236, 7.173, 23.736], [0.327, 3.944, 16.674], [9.483, 9.943, 21.974], [4.235, 4.366, 23.788], [2.423, 0.901, 17.92], [5.985, 9.941, 21.973], [6.085, 2.293, 19.696], [5.584, 1.386, 17.857], [8.818, 6.935, 15.891], [0.733, 1.926, 23.741], [6.788, 6.636, 17.864], [7.691, 4.842, 18.619], [2.484, 3.22, 23.366], [9.474, 5.488, 18.01], [7.732, 9.617, 23.79], [0.731, 9.618, 23.791], [0.843, 8.659, 20.163], [10.45, 8.413, 14.124], [2.826, 7.467, 19.676], [2.482, 8.471, 23.367], [4.234, 9.615, 23.79], [0.734, 4.369, 23.793], [5.996, 8.246, 15.172], [7.734, 1.926, 23.739], [7.628, 0.862, 20.14], [4.233, 1.924, 23.735], [2.484, 4.693, 21.977], [9.483, 1.972, 21.783], [5.984, 8.469, 23.363], [9.483, 8.47, 23.363], [2.765, 2.63, 15.628], [8.289, 8.449, 19.643], [8.11, 2.668, 18.025], [0.87, 6.43, 15.853], [0.32, 6.185, 20.038], [2.796, 5.339, 14.31], [2.594, 6.35, 17.68], [9.267, 0.685, 16.256], [9.522, 5.004, 15.996], [2.765, 6.266, 15.856], [5.513, 3.18, 14.944], [7.567, 6.043, 20.202], [8.818, 9.444, 16.128], [-0.057, 8.103, 16.058], [6.121, 9.132, 17.982], [10.32, 8.114, 17.997], [3.767, 3.74, 14.647], [4.01, 4.786, 18.448], [4.442, 8.919, 14.8], [0.138, 1.245, 15.367], [3.998, 10.253, 15.868], [9.832, 7.676, 19.933], [4.177, 0.82, 20.031], [9.793, 4.647, 14.133], [1.084, 9.589, 16.368], [3.153, 7.82, 15.145]]}, "run_times": ["melt and quench of 2 cells with the learned potential PET-MAD, 64 runs (170 atoms): 2,487 to 5,472 s each on 4 vCPUs (AMD EPYC, Intel Xeon).", "r²SCAN relaxation, 128 runs (170 atoms): 121 to 1,749 s each on 16 vCPUs (AMD EPYC, Intel Xeon).", "HSE06 single point, 4 runs (170 atoms): 461 to 986 s each on 16 vCPUs (AMD EPYC, Intel Xeon)."]}